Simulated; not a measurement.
{"material": "amorphous Si₁O₀.₄₄N₁.₀₄ on GaN", "family": "amorphous insulators on GaN and silicon carbide", "design": {"channel": "GaN", "host": "Si", "guest": "Si", "share": 0.2, "nitrogen": 0.7}, "what": "one cell of amorphous Si₁O₀.₄₄N₁.₀₄", "formula": "N54O23Si52", "method": "Quenched from the melt with the learned potential PET-MAD, which also gave the vibrations, and relaxed with its cell in r²SCAN (our DFT code). The gap with vibrations is from one snapshot, so its difference from the gap at rest is noisy. A gap is at Γ. It passes over one filled level for every 20 anions, and up to as many empty ones that are spread over fewer than ten atoms. The optical permittivity is from r²SCAN in VASP.", "check_against_measurements": {"summary": "Barriers for holes were compared with 18 photoemission values from three groups, mostly of simple oxides on GaN. A change of insulator within one group's values was 0.63 eV off, against 1.03 eV for predicting no change, but among the metal oxides alone it was hardly better than predicting no change. Barriers for electrons failed the same check (1.6 eV off, no better than no change), and oxynitrides, the interface's own dipole and the other properties are unchecked.", "properties": {"barrier for holes": {"bar": "missed, with an error in a change of 0.63 eV, where 0.5 was allowed and predicting no change gives 1.03", "least_change_taken_as_resolved": "0.65 eV"}}, "failed": {"barrier for electrons": "an error in a change of 1.63 eV, against a bar of 0.50 and 1.60 for predicting no change"}}, "known_limit": "Against 12 measured cases on GaN and SiC, ten of this method's conduction edges were within about 0.8 eV, as often high as low. MgO's was about 3 eV too low, and that of an oxide of Al and Ti 1.5 eV too high. So a change in the barrier for electrons between insulators was no better than predicting none.", "caveats": ["By our own rule, a cell is partly crystallised if its cations' strongest Bragg peak is over half a perfect crystal's. Glassy ones have 0.15 to 0.4 of it, and some lie between.", "The hybrid's gaps of these glasses can miss those of real films by about 2 eV either way. Silica's is 9.9 eV against a measured 8.9 (Afanas'ev and Stesmans, 2000), and MgO's barriers on GaN are 2.3 eV for holes and 0.1 for electrons, against a measured 1.2 and 2.8 (Supardan and colleagues, 2019)."], "quench_ps": 13.8, "partly_crystallised": false, "density_g_cm3": 2.526, "optical_permittivity_zz": 3.076, "gap_ev": {"r2scan": 3.828, "hse06": 4.765, "dielectric_dependent_pbe0": 6.2, "dielectric_dependent_pbe0_with_vibrations": 5.788}, "cations": {"Si": {"anions_around": 3.962, "median_bond_angstrom": 1.721}}, "largest_force_left_ev_angstrom": 0.038, "structure_from_learned_potential": {"lattice_angstrom": [[11.96, 0.0, 0.0], [0.0, 11.96, 0.0], [0.0, 0.0, 11.96]], "sites_fractional": [["N", 0.8253, 0.9862, 0.0219], ["N", 0.9606, 0.6008, 0.2457], ["Si", 0.9292, 0.985, 0.9209], ["N", 0.6548, 0.3853, 0.1336], ["O", 0.4601, 0.4879, 0.7636], ["Si", 0.1941, 0.8252, 0.2666], ["O", 0.0194, 0.2835, 0.9776], ["O", 0.5752, 0.9237, 0.7543], ["N", 0.438, 0.3916, 0.5249], ["Si", 0.1692, 0.9626, 0.443], ["N", 0.3191, 0.5309, 0.3765], ["Si", 0.6776, 0.4115, 0.994], ["O", 0.5656, 0.3438, 0.9103], ["Si", 0.5704, 0.7847, 0.7443], ["O", 0.1959, 0.0545, 0.7439], ["Si", 0.1219, 0.1411, 0.6674], ["N", 0.2541, 0.0434, 0.3615], ["Si", 0.9314, 0.3593, 0.0491], ["Si", 0.7848, 0.0303, 0.1527], ["N", 0.196, 0.6862, 0.2382], ["Si", 0.6374, 0.6771, 0.911], ["Si", 0.3861, 0.6713, 0.9245], ["Si", 0.211, 0.6677, 0.0914], ["Si", 0.8756, 0.7141, 0.2273], ["O", 0.2877, 0.8431, 0.7344], ["N", 0.8842, 0.8197, 0.3269], ["Si", 0.3791, 0.2689, 0.2343], ["N", 0.4096, 0.5337, 0.9757], ["N", 0.8984, 0.2863, 0.1775], ["Si", 0.0224, 0.3755, 0.7011], ["Si", 0.3216, 0.4035, 0.4464], ["N", 0.2927, 0.2936, 0.3515], ["N", 0.9027, 0.7609, 0.08], ["N", 0.6537, 0.8937, 0.3978], ["N", 0.7014, 0.1516, 0.1647], ["N", 0.918, 0.6366, 0.8664], ["O", 0.2354, 0.6421, 0.6174], ["N", 0.6361, 0.5324, 0.9312], ["Si", 0.6909, 0.0076, 0.4748], ["Si", 0.2198, 0.1725, 0.3075], ["Si", 0.5915, 0.245, 0.7972], ["Si", 0.9425, 0.0728, 0.4963], ["N", 0.5181, 0.2564, 0.2684], ["Si", 0.5919, 0.6666, 0.5285], ["O", 0.1832, 0.8345, 0.3991], ["Si", 0.5984, 0.143, 0.2753], ["Si", 0.8963, 0.3146, 0.4837], ["N", 0.7, 0.7242, 0.7922], ["N", 0.0302, 0.991, 0.418], ["N", 0.2104, 0.5255, 0.095], ["N", 0.501, 0.0315, 0.2716], ["O", 0.0416, 0.936, 0.9845], ["N", 0.4157, 0.6212, 0.1944], ["O", 0.103, 0.7271, 0.7636], ["Si", 0.9553, 0.1821, 0.269], ["Si", 0.6638, 0.7816, 0.1534], ["N", 0.2146, 0.4205, 0.5418], ["O", 0.9079, 0.7095, 0.6773], ["N", 0.3143, 0.1481, 0.1952], ["O", 0.5698, 0.3271, 0.6903], ["O", 0.4008, 0.013, 0.6518], ["N", 0.7211, 0.204, 0.8048], ["Si", 0.3563, 0.511, 0.109], ["N", 0.7334, 0.7013, 0.2463], ["Si", 0.4467, 0.5873, 0.33], ["Si", 0.5626, 0.4329, 0.4576], ["Si", 0.7581, 0.2791, 0.1329], ["N", 0.0734, 0.8806, 0.2063], ["Si", 0.1476, 0.5471, 0.574], ["Si", 0.0719, 0.5187, 0.1636], ["N", 0.6914, 0.7597, 0.0155], ["Si", 0.2777, 0.9656, 0.6778], ["N", 0.5256, 0.7404, 0.6254], ["N", 0.4085, 0.3889, 0.1569], ["N", 0.5952, 0.521, 0.5654], ["N", 0.8661, 0.8651, 0.8633], ["N", 0.5073, 0.7233, 0.8719], ["N", 0.5434, 0.4798, 0.3262], ["N", 0.5314, 0.8082, 0.1965], ["Si", 0.969, 0.6356, 0.9975], ["N", 0.7984, 0.3385, 0.9999], ["Si", 0.5289, 0.0364, 0.6933], ["Si", 0.355, 0.0184, 0.2564], ["Si", 0.7477, 0.7775, 0.3822], ["Si", 0.9688, 0.9327, 0.3], ["N", 0.9235, 0.1961, 0.4106], ["N", 0.724, 0.6937, 0.4867], ["N", 0.9102, 0.3314, 0.7789], ["O", 0.092, 0.1911, 0.2652], ["Si", 0.5849, 0.9184, 0.2729], ["Si", 0.9916, 0.5195, 0.3623], ["N", 0.0573, 0.5167, 0.6903], ["Si", 0.5058, 0.4405, 0.6442], ["N", 0.0097, 0.3401, 0.5642], ["N", 0.9043, 0.0486, 0.2348], ["Si", 0.6688, 0.2051, 0.5128], ["O", 0.2931, 0.6518, 0.8299], ["N", 0.9819, 0.4971, 0.0502], ["N", 0.0885, 0.5899, 0.4497], ["Si", 0.8013, 0.2673, 0.7178], ["Si", 0.0028, 0.6379, 0.7476], ["O", 0.5095, 0.1384, 0.7864], ["Si", 0.1898, 0.5759, 0.3384], ["N", 0.188, 0.1785, 0.5472], ["N", 0.7916, 0.2654, 0.5769], ["Si", 0.8385, 0.7443, 0.7899], ["O", 0.9591, 0.103, 0.8616], ["O", 0.4995, 0.6741, 0.4165], ["Si", 0.5054, 0.4768, 0.8905], ["O", 0.2019, 0.9455, 0.5698], ["Si", 0.8036, 0.8457, 0.994], ["O", 0.6348, 0.321, 0.454], ["Si", 0.5418, 0.3875, 0.2182], ["O", 0.8949, 0.4316, 0.4082], ["Si", 0.0366, 0.8354, 0.0756], ["N", 0.3265, 0.7386, 0.0386], ["N", 0.6805, 0.1256, 0.3923], ["Si", 0.2339, 0.7193, 0.7308], ["Si", 0.1418, 0.3036, 0.534], ["N", 0.6989, 0.9227, 0.1829], ["N", 0.0923, 0.7096, 0.0274], ["O", 0.9964, 0.0946, 0.6216], ["Si", 0.4021, 0.7646, 0.1635], ["O", 0.824, 0.0051, 0.5121], ["N", 0.1059, 0.4596, 0.2877], ["N", 0.3219, 0.8774, 0.22], ["N", 0.1014, 0.2586, 0.7565], ["N", 0.6178, 0.0824, 0.5846], ["Si", 0.9977, 0.234, 0.8536]]}, "structure_after_r2scan": {"lattice_angstrom": [[12.102, -0.165, -0.039], [-0.165, 11.685, 0.089], [-0.039, 0.089, 12.02]], "sites_fractional": [["N", 0.8265, 0.9884, 0.0248], ["N", 0.9595, 0.5985, 0.2429], ["Si", 0.9273, 0.9881, 0.9231], ["N", 0.6559, 0.3886, 0.1359], ["O", 0.4557, 0.4819, 0.7655], ["Si", 0.1927, 0.8231, 0.2655], ["O", 0.0163, 0.2832, 0.9767], ["O", 0.5725, 0.9257, 0.7602], ["N", 0.4364, 0.3856, 0.5286], ["Si", 0.168, 0.955, 0.4455], ["N", 0.3195, 0.5324, 0.3783], ["Si", 0.6765, 0.4109, 0.9957], ["O", 0.5631, 0.338, 0.9138], ["Si", 0.5717, 0.7856, 0.7411], ["O", 0.1989, 0.056, 0.7401], ["Si", 0.1203, 0.1407, 0.6663], ["N", 0.2541, 0.0378, 0.364], ["Si", 0.9308, 0.3586, 0.0478], ["Si", 0.7859, 0.0311, 0.1551], ["N", 0.1951, 0.6823, 0.2324], ["Si", 0.6361, 0.6785, 0.9092], ["Si", 0.3863, 0.6699, 0.9215], ["Si", 0.212, 0.6686, 0.085], ["Si", 0.872, 0.7087, 0.2237], ["O", 0.2941, 0.847, 0.7402], ["N", 0.8826, 0.8148, 0.323], ["Si", 0.382, 0.2682, 0.239], ["N", 0.4092, 0.5311, 0.9758], ["N", 0.9007, 0.2867, 0.1778], ["Si", 0.0228, 0.379, 0.6979], ["Si", 0.3221, 0.4026, 0.451], ["N", 0.2945, 0.2932, 0.3531], ["N", 0.9025, 0.759, 0.0775], ["N", 0.656, 0.8904, 0.395], ["N", 0.7028, 0.1524, 0.1696], ["N", 0.9198, 0.6385, 0.8638], ["O", 0.2362, 0.6502, 0.6166], ["N", 0.6329, 0.5314, 0.9308], ["Si", 0.6919, 0.0042, 0.4753], ["Si", 0.2205, 0.1697, 0.3099], ["Si", 0.5926, 0.2451, 0.8], ["Si", 0.9441, 0.0667, 0.4975], ["N", 0.5199, 0.2563, 0.2712], ["Si", 0.5944, 0.6721, 0.5264], ["O", 0.1808, 0.8262, 0.3976], ["Si", 0.6002, 0.1433, 0.2787], ["Si", 0.8969, 0.3129, 0.4844], ["N", 0.7001, 0.7248, 0.791], ["N", 0.0306, 0.9846, 0.4205], ["N", 0.2094, 0.5228, 0.0911], ["N", 0.5012, 0.0287, 0.2758], ["O", 0.0394, 0.9427, 0.9867], ["N", 0.4125, 0.62, 0.1938], ["O", 0.1056, 0.7342, 0.7623], ["Si", 0.9581, 0.1825, 0.2716], ["Si", 0.6605, 0.7794, 0.1523], ["N", 0.2152, 0.4233, 0.5439], ["O", 0.909, 0.7194, 0.6775], ["N", 0.3149, 0.1462, 0.1996], ["O", 0.573, 0.3292, 0.693], ["O", 0.4021, 0.0175, 0.6463], ["N", 0.721, 0.2081, 0.8084], ["Si", 0.3546, 0.5088, 0.1082], ["N", 0.7311, 0.6961, 0.2422], ["Si", 0.4462, 0.5899, 0.3299], ["Si", 0.5598, 0.4337, 0.4609], ["Si", 0.7598, 0.2831, 0.1376], ["N", 0.073, 0.8798, 0.2074], ["Si", 0.1489, 0.5525, 0.5714], ["Si", 0.0722, 0.5207, 0.1631], ["N", 0.689, 0.7599, 0.0152], ["Si", 0.2803, 0.9685, 0.676], ["N", 0.5314, 0.7508, 0.6188], ["N", 0.4115, 0.3882, 0.1584], ["N", 0.5883, 0.5252, 0.5676], ["N", 0.8631, 0.8678, 0.8651], ["N", 0.5077, 0.719, 0.8662], ["N", 0.5408, 0.4817, 0.3292], ["N", 0.5296, 0.8071, 0.1926], ["Si", 0.9701, 0.6373, 0.9949], ["N", 0.7969, 0.3413, 0.0031], ["Si", 0.5289, 0.0368, 0.6924], ["Si", 0.356, 0.0163, 0.261], ["Si", 0.7482, 0.7725, 0.3797], ["Si", 0.9699, 0.9295, 0.3003], ["N", 0.9268, 0.1938, 0.4125], ["N", 0.7265, 0.6888, 0.4857], ["N", 0.9118, 0.3348, 0.7771], ["O", 0.0941, 0.1888, 0.2674], ["Si", 0.5844, 0.9153, 0.2733], ["Si", 0.9927, 0.519, 0.3602], ["N", 0.0566, 0.5236, 0.6861], ["Si", 0.5035, 0.4394, 0.6465], ["N", 0.0098, 0.3424, 0.5628], ["N", 0.9052, 0.0471, 0.237], ["Si", 0.6705, 0.2055, 0.5143], ["O", 0.29, 0.6485, 0.8305], ["N", 0.9829, 0.4988, 0.0497], ["N", 0.0913, 0.5903, 0.4457], ["Si", 0.8011, 0.2693, 0.7191], ["Si", 0.003, 0.6448, 0.745], ["O", 0.5091, 0.137, 0.7867], ["Si", 0.1915, 0.5725, 0.337], ["N", 0.1823, 0.1783, 0.5444], ["N", 0.7933, 0.265, 0.5783], ["Si", 0.8381, 0.7459, 0.7892], ["O", 0.9566, 0.1047, 0.8561], ["O", 0.5012, 0.6805, 0.4132], ["Si", 0.5028, 0.474, 0.8917], ["O", 0.2037, 0.9362, 0.5712], ["Si", 0.8027, 0.8455, 0.9949], ["O", 0.6349, 0.3242, 0.4581], ["Si", 0.5437, 0.3911, 0.2201], ["O", 0.8936, 0.431, 0.4063], ["Si", 0.0358, 0.8379, 0.0767], ["N", 0.3294, 0.7401, 0.0341], ["N", 0.682, 0.1271, 0.3946], ["Si", 0.2349, 0.7223, 0.7323], ["Si", 0.1381, 0.3055, 0.5306], ["N", 0.6962, 0.9225, 0.1826], ["N", 0.0925, 0.7138, 0.027], ["O", 0.9965, 0.0873, 0.6232], ["Si", 0.4003, 0.7649, 0.161], ["O", 0.8237, 0.0, 0.5129], ["N", 0.1034, 0.4576, 0.2867], ["N", 0.3212, 0.8755, 0.2199], ["N", 0.1002, 0.261, 0.7541], ["N", 0.6195, 0.0801, 0.5852], ["Si", 0.9983, 0.2379, 0.8513]]}, "run_times": ["r²SCAN and HSE06 on the channel's crystal in our DFT code (4 atoms): 11 s on 16 vCPUs (Intel Xeon).", "melt, quench and vibrations of the glass with PET-MAD, 6 runs (129 atoms): 2,822 to 3,154 s each on 4 vCPUs (AMD EPYC).", "r²SCAN relaxation of the glass in our DFT code, 5 runs (129 atoms): 83 to 142 s each on 16 vCPUs (AMD EPYC, Intel Xeon).", "levels of the glass in our DFT code, once with HSE06 and twice with dielectric-dependent PBE0, 5 runs (129 atoms): 141 to 441 s each on 16 vCPUs (AMD EPYC, Intel Xeon).", "r²SCAN relaxation of the glass in our DFT code, with no result: 363 s on 16 vCPUs (Intel Xeon).", "melt and quench of the insulator on the channel with PET-MAD, 10 runs (311 atoms): 943 to 1,891 s each on 16 vCPUs (AMD EPYC, Intel Xeon).", "r²SCAN relaxation of the stack in our DFT code, 10 runs (401 atoms): 306 to 1,859 s each on 16 vCPUs (AMD EPYC, Intel Xeon)."]}